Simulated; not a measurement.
{"formula": "NaSbS2", "space_group": "C2/c", "property": "lattice thermal conductivity", "of": {"temperature_K": 600}, "method": {"name": "the phonons' Boltzmann equation with three-phonon, four-phonon and isotope scattering, and wave-like tunnelling between branches, on forces from r²SCAN", "program": "The DFT code, phono3py 4.13 and FourPhonon 1.3, with our own scripts for the force constants", "known_error": "In our tests near 300 K, some in PBEsol, crystals that were too anharmonic for this method or had imaginary modes came out at 0.3 to 4 times the measured value."}, "notes": ["Wavevectors q are in the reciprocal axes of the conventional cell.", "The values leave out spin–orbit coupling.", "The remaining notes are on the crystal's structure and ground state.", "The gap in r²SCAN is typically 20 to 30% too narrow, by our tests."], "caution": "Some of these results are doubtful; see the notes after them.", "values": {"conductivity_W_per_m_K": null}, "structure": {"cell": {"a": 8.285, "b": 8.328, "c": 6.863, "beta": 124.58}, "sites": [["Na", "4e", 0, 0.1343, 0.25], ["Sb", "4e", 0, 0.6015, 0.25], ["S", "8f", 0.2213, 0.4114, 0.2407]], "relaxed_in": "r²SCAN", "starting_structure": "a measured one from the Crystallography Open Database"}, "ground_state": {"method": "r²SCAN", "program": "dft", "energy_above_hull_meV_per_atom": 0, "magnetic_order": "none"}, "notes_on_the_results": {"notes": ["The conductivity isn't settled, since in displacements as large as thermal motion's at 600 K the cubic forces are 30.7% of the harmonic ones, and we trust force constants of the lattice at rest only up to 30%. The fitted force constants give no imaginary phonon.", "Its phonons' widths are on average 12.7% of their frequencies, where we trust this perturbation theory only up to 8%. Without four-phonon scattering, whose calculated rates are unsure once they are so high, the mean width would be 7.9%. The solution itself came to 0.81 W/(m K), as a mean over directions. That and the figures below may be far off, and count as no values. In our tests, crystals that were too anharmonic mostly came out at 0.4 to 0.9 times their measured conductivities, but CuI at 4 times. The force constants were fitted to the forces in 178 randomly displaced supercells, with Born charges found by perturbation theory with r²SCAN.", "By direction, the solution came to 0.88 W/(m K) along a, 0.64 along b and 1.05 along c, and its principal values are 0.64, 0.73 and 1.06. The lowest lies along b.", "The heat capacity is 1.67 MJ/(m³ K). In displacements as large as classical thermal motion's, the cubic forces are 31% of the harmonic ones. The strongest bonds set that figure, which says little of a loosely held atom. Over all the modes, most of which carry little heat, the phonons' widths are on average 12.7% of their frequencies, and would be 7.9% without four-phonon scattering. Four-phonon collisions make 19% of the scattering of those that carry the heat.", "Half of the heat is carried by phonons below 36 cm⁻¹, and nine tenths below 170, in a spectrum that reaches 342. Half is carried by free paths of over 5.8 nm, in modes that hold 1.2% of the heat capacity. Half is carried by phonons that are faster than 1.7 km/s, and half by those that live longer than 3.0 ps. These medians follow whichever modes still carry the heat, so more scattering can raise them.", "By frequency, in steps of 50 cm⁻¹ from zero, the shares of the heat are 66, 15, 7, 3, 2 and 2%, with 4% above 300. By branch, counted from the lowest at each wavevector, the first 6 carry 30, 19, 23, 4, 2 and 2%, and the other 18 together 19%.", "These are the 8 modes with the largest shares of the heat on this mesh of 1,458 wavevectors, each with its number of equivalent wavevectors, its frequency, speed and lifetime, and their joint share: branch 3 at q = (1/9, 0, −1/9), ×2, 26 cm⁻¹, 4.5 km/s, 14 ps, 3.1%; branch 1 at q = (0, 1/9, 0), ×2, 6 cm⁻¹, 1.4 km/s, 170 ps, 2.8%; branch 3 at q = (1/9, 0, 0), ×2, 19 cm⁻¹, 3.5 km/s, 20 ps, 2.5%; branch 3 at q = (0, 1/9, 0), ×2, 14 cm⁻¹, 3.1 km/s, 26 ps, 2.0%; branch 3 at q = (1/9, 1/9, −1/9), ×4, 28 cm⁻¹, 4.0 km/s, 6.9 ps, 1.9%; branch 1 at q = (1/9, 1/9, 0), ×4, 11 cm⁻¹, 1.6 km/s, 39 ps, 1.7%; branch 1 at q = (0, 0, 1/9), ×2, 10 cm⁻¹, 1.6 km/s, 53 ps, 1.4%; branch 1 at q = (1/9, 1/9, −1/9), ×4, 12 cm⁻¹, 1.7 km/s, 26 ps, 1.3%. The modes nearest Γ also stand for the longer waves that the mesh misses, so their shares, and those of the lowest frequencies, depend on the mesh. The four-phonon rates are sampled at random, so the lifetime and share of a mode that is scattered mostly that way can be far off.", "It would be 19% higher without four-phonon scattering, the same with one isotope of each element, and the same by relaxation times. Tunnelling between modes gives 33% of it, or 0.27 W/(m K), which is left out of the shares of the heat above. Our own correction for the longest sound waves, which phono3py's mesh samples poorly, gives 7% of the conductivity. In grains of 100 nm, whose walls scatter every phonon, it is 0.73 W/(m K), or 90% as much. That includes 0.27 W/(m K) of tunnelling, which was calculated again with the walls' scattering added to the modes' widths. Of the heat in those grains, tunnelling aside, half is carried below 41 cm⁻¹ and nine tenths below 191, and the lowest three branches carry 68%. With tunnelling, the conductivity within such a grain is 0.81 W/(m K) along a, 0.55 along b and 0.97 along c. Tunnelling isn't calculated again for the mean values without four-phonon scattering and with one isotope of each element, but is held at 0.27 W/(m K).", "By the fitted force constants, the lowest optical mode at Γ is 57 cm⁻¹, with 89% of its kinetic energy on Sb and 10% on S; and the lowest mode of the waves that double the cell, at q = (1/2, 1/2, 0), is 40 cm⁻¹, with 78% of its kinetic energy on Sb and 20% on S. Under 40 cm⁻¹ the fit can be off by tens of cm⁻¹, and can hide a weak instability. A mode can be low because its atoms are heavy, so these shares needn't show which atom is held most loosely.", "At 600 K its phonons are strongly damped. Heat then also shifts their frequencies, which is left out, and can change the value by a third or more.", "A separate calculation of its harmonic spectrum, by frozen waves, found no imaginary mode at its own wavevectors.", "The remaining notes are on the crystal's structure and ground state.", "The crystal's relaxation began in space group P-1 with 8 atoms in the primitive cell, and ended within 0.03 Å of the higher symmetry of space group C2/c."]}, "run_times": {"this_property": ["Drawing of randomly displaced supercells: 2 s on 4 vCPUs (AMD EPYC).", "r²SCAN single point, 180 runs: from 8 s (24 atoms, 32 k-points) to 22 s (40 atoms, 32 k-points) on 16 vCPUs (AMD EPYC), summing to 38 min.", "r²SCAN single point, 2 runs (24 atoms, 18 k-points): 17 to 18 s each on 4 vCPUs (AMD EPYC).", "r²SCAN DFPT permittivity and Born charges with their ground state (8 atoms, 150 k-points, 448-point k-mesh for the density and further k-points of its own for the field's response): 2.5 min on 16 vCPUs (AMD EPYC).", "phono3py and FourPhonon, phonon Boltzmann transport with three-phonon scattering and randomly sampled four-phonon processes, after a fit of force constants to given forces (8 atoms, 1,458 three-phonon q-points): 4.6 min on 16 vCPUs (AMD EPYC).", "Together these used 12 vCPU-hours."]}}